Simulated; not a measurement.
{"material": "amorphous SiO₂/largely crystalline HfO₂ with an oxide layer of 50% Al and 50% Ta, at 10.9×10¹⁴ cations/cm²", "family": "thinner and thicker dipole layers between amorphous silica and largely crystalline hafnia", "design": {"dopant": "Ta", "codopant": "Al", "share": 50, "cations": 12}, "added_cations_1e14_per_cm2": {"Al": 5.44, "Ta": 5.44}, "method": "Learned potentials made this structure. NEP89 quenched the two films, and PET-MAD relaxed them, and then, with every mass set to 25 u, melted the middle of the stack at 5000 K, held it at 3200 K for 4.5 ps, cooled it to 1400 K in 9 ps and then to 100 K, and relaxed it. r²SCAN at 500 eV (PAW, Γ point, dipole correction) then relaxed it for up to 12 steps, towards 0.12 eV/Å. Atoms tagged 0 stayed where the potentials put them, and those tagged 2 moved as one body. The undoped stacks' and crystalline oxides' values were calculated beforehand in the DFT code, with the same PAW files. A threshold shift is the vacuum step of a blank, which is the same stack with a layer of HfO₂, less this stack's. The blank's layer has as many cations as this one. What HSE06 adds to the blank is taken from a blank with eight. No cell was tested for whether bonds still join the silica to the hafnia.", "check_against_measurements": "At this dose the method failed its check. With La, Al and Y, mean shifts from the blank were 0.37 V off, where predicting no shift gives 0.29, though the three came out in the measured order. From the stack with no layer, which wasn't the check's zero, they were 0.20 V off. The measured values were interpolated or scaled from other doses, and the other elements and quantities are unchecked at this one. Measured with Al alone, in other stacks: +40 mV for each 10¹⁴/cm² (Suarez-Segovia et al., IEEE Electron Device Letters), and +0.12 V for 0.56 nm of its oxide (Zheng et al., IEEE Transactions on Electron Devices, 2022). Measured with Ta alone, in other stacks: about +0.1 V from a cap of unknown dose (Sato et al., VLSI Symposium 2008).", "limits": "There is no silicon channel, gate metal or fixed charge, and the layer was put at the interface by hand. The potentials have no explicit long-range electrostatics. PET-MAD's energies favour large dipoles more than r²SCAN's do, so it probably exaggerates differences between layers. The slab's free faces can set its gap. The melt's height is fixed by an assumed volume for each oxide, which the added thickness mostly repeats.", "note": "This is one small glass. Its step scatters from glass to glass by 0.6 to 1.2 V, depending on the layer, so only the mean of many is a prediction. A state's shares are as the DFT code divides it among the atoms, and another division would give other shares.", "zero_of_the_shifts": "The blank only adds HfO₂ to HfO₂, which should shift nothing, yet its vacuum step lies 0.41 ± 0.05 V from that of the stack with no layer, for an unknown cause. So the zero of these shifts is unsure by about that much, and those from the blank were mostly more negative than the measured ones.", "threshold_shift_of_all_cells_V": {"mean": 0.024, "standard_error": 0.073, "cells": 128, "mean_from_the_stack_with_no_layer": 0.434}, "r2SCAN": {"vacuum_step_hafnia_less_silica_eV": -1.981, "slab_gap_eV": 3.838, "highest_filled_state_shares": {"Si": 0.03, "O": 0.95, "Hf": 0.0, "Al": 0.01, "Ta": 0.01}, "lowest_empty_state_shares": {"Si": 0.0, "O": 0.41, "Hf": 0.37, "Al": 0.01, "Ta": 0.21}, "threshold_shift_V": 0.128, "largest_force_left_eV_per_angstrom": 0.12, "dopants": {"Al": {"effective_coordination_number": 4.35, "oxygen_bond_angstrom": 1.806, "share_of_its_oxygens_on_Si": 0.17, "share_of_its_oxygens_on_Hf": 0.54}, "Ta": {"effective_coordination_number": 4.55, "oxygen_bond_angstrom": 1.897, "share_of_its_oxygens_on_Si": 0.3, "share_of_its_oxygens_on_Hf": 0.48}}, "Si_O_Si_bridges": 43, "oxygens_on_one_Si": 12, "O_O_bonds": 0}, "structure_from_the_learned_potentials": {"cell_angstrom": [10.5, 10.5, 30.0], "elements": "Si O O O O O O Si O Si O O Si O Si Si O O O O O O O Si O Si Si Si O Si O O Si O Si O O O Si Si O O O O O O Si Si O O O O O O Si Si O O O O O Si Si O O O O Si O Si O Si Hf O O Hf O O Hf Hf Hf O O Hf O O Hf O O O O O O Hf Hf O O Hf O O O O O O O O Hf O O Hf O O Hf Hf O O Hf O O O O O O Hf O Hf O O O Hf O O O Hf Hf Hf Hf O O O O O Hf Hf Al Ta Ta Ta O Ta O Ta O O O O Al O O O O O Ta Al O O Al O O Al O Al O O O O O O O O", "tags": "111010101010111010011001010101100011111010010110000111001101001101000001211112221112221121212212111211121112221221221211222121111212212121212222111111111111111111111111111111111111", "positions_angstrom": [[0.231, 1.737, 10.692], [3.173, 0.093, 13.023], [8.712, 3.794, 14.131], [4.388, 4.452, 5.904], [1.901, 6.162, 10.835], [7.135, 4.186, 5.837], [1.795, 2.098, 11.59], [8.097, 5.47, 6.213], [9.219, 2.033, 10.112], [2.338, 1.19, 5.648], [6.618, 1.55, 9.621], [5.652, 2.505, 7.282], [5.584, 7.303, 9.446], [7.03, 6.568, 9.688], [7.473, 4.597, 14.847], [0.326, 8.301, 8.274], [8.357, 9.449, 11.503], [5.387, 7.601, 7.882], [7.51, 8.94, 6.815], [7.555, 2.39, 12.051], [5.205, 9.887, 16.527], [2.685, 3.723, 7.616], [7.8, 0.941, 7.406], [3.294, 2.499, 10.889], [9.202, 10.196, 5.26], [7.724, 2.469, 10.442], [0.176, 9.542, 5.591], [8.645, 2.347, 13.268], [9.549, 5.746, 5.512], [2.611, 9.108, 13.243], [4.856, 6.879, 15.791], [5.148, 8.707, 5.62], [6.307, 1.23, 8.053], [0.181, 9.492, 7.205], [1.58, 7.741, 10.842], [3.92, 5.776, 12.581], [9.534, 8.612, 9.241], [4.374, 6.454, 10.051], [7.338, 5.164, 8.936], [5.132, 10.328, 5.876], [3.374, 4.076, 10.663], [1.743, 5.409, 5.676], [5.978, 4.854, 8.118], [1.141, 3.993, 13.903], [0.517, 6.892, 7.483], [3.429, 1.856, 9.402], [3.416, 5.622, 11.073], [0.481, 6.482, 5.909], [0.49, 7.967, 5.124], [2.345, 2.781, 5.191], [3.814, 0.568, 5.331], [5.719, 8.745, 10.223], [1.59, 8.332, 9.313], [0.201, 0.088, 10.743], [2.765, 4.144, 6.046], [6.256, 7.944, 6.551], [7.583, 4.024, 10.019], [5.676, 10.441, 12.676], [8.501, 5.274, 7.788], [4.523, 1.984, 11.774], [6.557, 0.323, 5.213], [7.849, 10.387, 6.144], [4.432, 1.089, 13.134], [0.118, 8.056, 11.477], [1.267, 0.123, 5.019], [0.953, 2.4, 9.317], [5.297, 0.058, 7.502], [2.272, 2.344, 8.362], [1.971, 1.234, 7.232], [5.749, 4.013, 6.728], [7.004, 6.656, 5.933], [9.783, 9.238, 10.738], [10.014, 2.212, 24.546], [7.26, 0.572, 21.338], [4.047, 5.5, 20.46], [0.435, 5.607, 20.845], [6.95, 4.041, 21.358], [3.616, 3.961, 24.972], [2.174, 7.46, 23.451], [4.765, 5.709, 24.539], [3.071, 3.97, 19.487], [2.353, 9.642, 16.243], [4.928, 7.849, 20.331], [10.012, 5.711, 24.554], [6.014, 5.71, 22.954], [6.056, 0.459, 24.92], [0.64, 2.104, 20.803], [1.953, 3.905, 21.258], [8.865, 7.462, 24.981], [2.339, 1.991, 19.492], [8.868, 0.468, 24.981], [10.092, 0.34, 20.59], [8.866, 3.96, 24.976], [4.763, 9.207, 24.544], [0.694, 9.134, 20.762], [0.764, 9.205, 22.969], [9.93, 2.325, 19.089], [8.651, 7.52, 19.358], [4.916, 3.091, 19.593], [0.807, 3.963, 24.919], [9.99, 7.432, 20.966], [1.778, 5.622, 19.266], [9.912, 3.785, 21.12], [3.292, 9.208, 23.157], [7.566, 9.275, 19.349], [8.245, 7.333, 17.377], [3.143, 7.283, 19.643], [8.543, 2.212, 23.157], [0.808, 0.461, 24.919], [7.429, 7.462, 23.447], [7.284, 7.424, 21.206], [3.616, 7.459, 24.971], [10.015, 9.211, 24.556], [5.957, 5.867, 20.826], [8.542, 9.214, 23.17], [3.288, 5.71, 23.155], [6.873, 0.354, 15.607], [0.771, 2.21, 22.963], [1.988, 0.439, 21.41], [0.326, 0.589, 17.224], [0.762, 5.714, 22.967], [3.295, 2.208, 23.162], [6.057, 3.966, 24.919], [6.204, 2.204, 20.831], [3.617, 0.458, 24.975], [6.224, 9.351, 20.757], [2.458, 9.3, 19.571], [9.332, 5.479, 19.401], [5.457, 2.477, 16.827], [7.43, 0.462, 23.453], [1.956, 7.388, 21.305], [8.541, 5.713, 23.166], [6.056, 7.456, 24.915], [5.269, 6.118, 13.958], [7.427, 3.963, 23.447], [9.362, 0.315, 18.507], [4.763, 2.21, 24.551], [6.184, 7.502, 12.719], [6.017, 2.216, 22.969], [10.128, 8.883, 18.946], [0.806, 7.462, 24.929], [6.017, 9.206, 22.962], [2.178, 3.959, 23.446], [2.18, 0.458, 23.448], [3.106, 0.421, 20.024], [0.549, 4.943, 15.361], [4.045, 2.82, 15.513], [3.902, 8.68, 16.152], [9.859, 6.342, 15.071], [8.585, 7.728, 15.626], [4.236, 4.694, 17.835], [6.538, 9.058, 11.871], [7.288, 4.32, 16.48], [7.401, 6.232, 14.719], [7.396, 2.92, 19.125], [6.127, 4.27, 14.021], [8.959, 3.742, 19.591], [4.841, 0.43, 20.38], [3.186, 2.321, 13.861], [5.223, 1.383, 14.576], [1.177, 9.18, 13.9], [0.053, 3.59, 16.542], [6.142, 3.901, 17.956], [0.783, 10.016, 15.427], [2.706, 8.427, 11.771], [3.999, 4.649, 15.249], [0.894, 2.045, 16.458], [7.32, 9.012, 14.967], [8.152, 1.262, 14.337], [3.636, 5.838, 16.613], [0.853, 1.279, 14.846], [1.351, 2.275, 13.415], [10.138, 2.121, 12.523], [3.46, 7.427, 17.655], [7.887, 0.624, 17.244], [1.926, 5.823, 16.193], [6.567, 5.524, 18.972], [9.876, 9.02, 15.821], [3.723, 8.376, 14.22], [2.607, 2.513, 16.634]]}, "structure_after_r2SCAN": {"cell_angstrom": [10.5, 10.5, 30.0], "elements": "Si O O O O O O Si O Si O O Si O Si Si O O O O O O O Si O Si Si Si O Si O O Si O Si O O O Si Si O O O O O O Si Si O O O O O O Si Si O O O O O Si Si O O O O Si O Si O Si Hf O O Hf O O Hf Hf Hf O O Hf O O Hf O O O O O O Hf Hf O O Hf O O O O O O O O Hf O O Hf O O Hf Hf O O Hf O O O O O O Hf O Hf O O O Hf O O O Hf Hf Hf Hf O O O O O Hf Hf Al Ta Ta Ta O Ta O Ta O O O O Al O O O O O Ta Al O O Al O O Al O Al O O O O O O O O", "tags": "111010101010111010011001010101100011111010010110000111001101001101000001211112221112221121212212111211121112221221221211222121111212212121212222111111111111111111111111111111111111", "positions_angstrom": [[0.284, 1.724, 10.692], [3.361, 0.094, 13.017], [8.922, 3.808, 14.04], [4.388, 4.452, 5.904], [2.001, 6.144, 10.868], [7.135, 4.186, 5.837], [1.968, 2.048, 11.548], [8.097, 5.47, 6.213], [9.253, 1.92, 10.075], [2.338, 1.19, 5.648], [6.641, 1.536, 9.62], [5.652, 2.505, 7.282], [5.642, 7.319, 9.438], [7.063, 6.544, 9.688], [7.692, 4.598, 14.778], [0.326, 8.301, 8.274], [8.491, 9.454, 11.531], [5.387, 7.601, 7.882], [7.51, 8.94, 6.815], [7.67, 2.405, 12.026], [5.438, 9.888, 16.384], [2.685, 3.723, 7.616], [7.8, 0.941, 7.406], [3.433, 2.465, 10.828], [9.202, 10.196, 5.26], [7.784, 2.431, 10.404], [0.176, 9.542, 5.591], [8.817, 2.371, 13.178], [9.549, 5.746, 5.512], [2.766, 9.115, 13.169], [5.075, 6.891, 15.697], [5.148, 8.707, 5.62], [6.307, 1.23, 8.053], [0.181, 9.492, 7.205], [1.678, 7.724, 10.809], [4.076, 5.726, 12.546], [9.567, 8.616, 9.267], [4.429, 6.481, 10.045], [7.35, 5.14, 8.929], [5.132, 10.328, 5.876], [3.509, 4.051, 10.627], [1.743, 5.409, 5.676], [5.978, 4.854, 8.118], [1.376, 4.023, 13.79], [0.517, 6.892, 7.483], [3.478, 1.836, 9.336], [3.519, 5.595, 11.055], [0.481, 6.482, 5.909], [0.49, 7.967, 5.124], [2.345, 2.781, 5.191], [3.814, 0.568, 5.331], [5.84, 8.763, 10.2], [1.626, 8.304, 9.28], [0.32, 0.073, 10.748], [2.765, 4.144, 6.046], [6.256, 7.944, 6.551], [7.642, 3.986, 9.984], [5.839, 10.418, 12.659], [8.501, 5.274, 7.788], [4.69, 1.935, 11.672], [6.557, 0.323, 5.213], [7.849, 10.387, 6.144], [4.624, 1.09, 13.066], [0.224, 8.03, 11.464], [1.267, 0.123, 5.019], [0.984, 2.441, 9.345], [5.297, 0.058, 7.502], [2.272, 2.344, 8.362], [1.971, 1.234, 7.232], [5.749, 4.013, 6.728], [7.004, 6.656, 5.933], [9.898, 9.233, 10.752], [10.306, 2.25, 24.421], [7.559, 0.604, 21.217], [4.348, 5.538, 20.361], [0.727, 5.64, 20.718], [7.248, 4.078, 21.242], [3.908, 3.999, 24.848], [2.465, 7.498, 23.326], [5.056, 5.747, 24.414], [3.369, 4.01, 19.387], [2.578, 9.678, 16.11], [5.242, 7.877, 20.193], [10.304, 5.749, 24.43], [6.306, 5.748, 22.829], [6.348, 0.497, 24.795], [0.931, 2.129, 20.672], [2.246, 3.94, 21.146], [9.156, 7.5, 24.856], [2.632, 2.026, 19.372], [9.159, 0.506, 24.856], [10.38, 0.367, 20.48], [9.157, 3.998, 24.851], [5.055, 9.245, 24.42], [0.982, 9.166, 20.624], [1.055, 9.243, 22.844], [10.22, 2.335, 18.955], [8.945, 7.55, 19.222], [5.203, 3.129, 19.504], [1.099, 4.001, 24.794], [10.289, 7.466, 20.835], [2.073, 5.654, 19.16], [10.205, 3.81, 20.975], [3.583, 9.246, 23.032], [7.88, 9.316, 19.233], [8.484, 7.35, 17.255], [3.446, 7.318, 19.543], [8.835, 2.251, 23.032], [1.099, 0.499, 24.794], [7.721, 7.5, 23.322], [7.586, 7.464, 21.088], [3.908, 7.497, 24.847], [10.306, 9.249, 24.431], [6.257, 5.907, 20.707], [8.834, 9.252, 23.045], [3.58, 5.748, 23.031], [7.104, 0.336, 15.476], [1.062, 2.248, 22.839], [2.288, 0.479, 21.284], [0.555, 0.605, 17.072], [1.054, 5.752, 22.842], [3.586, 2.246, 23.038], [6.349, 4.004, 24.794], [6.514, 2.235, 20.703], [3.908, 0.496, 24.85], [6.524, 9.385, 20.63], [2.758, 9.336, 19.462], [9.638, 5.509, 19.264], [5.716, 2.526, 16.738], [7.722, 0.501, 23.328], [2.251, 7.429, 21.19], [8.833, 5.751, 23.041], [6.348, 7.494, 24.79], [5.45, 6.064, 13.89], [7.719, 4.001, 23.322], [9.609, 0.325, 18.378], [5.054, 2.248, 24.427], [6.324, 7.45, 12.65], [6.308, 2.254, 22.844], [10.42, 8.913, 18.812], [1.098, 7.5, 24.804], [6.309, 9.244, 22.837], [2.47, 3.997, 23.322], [2.471, 0.497, 23.323], [3.402, 0.459, 19.892], [0.778, 4.975, 15.237], [4.302, 2.856, 15.41], [4.112, 8.693, 16.032], [10.083, 6.37, 14.913], [8.813, 7.741, 15.497], [4.506, 4.741, 17.735], [6.68, 9.027, 11.843], [7.59, 4.343, 16.417], [7.597, 6.219, 14.618], [7.69, 2.941, 19.01], [6.312, 4.193, 14.043], [9.271, 3.77, 19.433], [5.136, 0.457, 20.264], [3.428, 2.351, 13.77], [5.457, 1.416, 14.488], [1.329, 9.21, 13.816], [0.295, 3.628, 16.429], [6.412, 3.936, 17.862], [0.982, 10.058, 15.343], [2.816, 8.456, 11.688], [4.159, 4.683, 15.156], [1.134, 2.082, 16.343], [7.553, 9.013, 14.792], [8.403, 1.262, 14.251], [3.843, 5.866, 16.522], [1.068, 1.321, 14.728], [1.584, 2.304, 13.32], [10.299, 2.182, 12.404], [3.671, 7.454, 17.551], [8.126, 0.597, 17.113], [2.133, 5.86, 16.099], [6.859, 5.561, 18.863], [10.091, 9.032, 15.749], [3.866, 8.331, 14.125], [2.853, 2.521, 16.516]]}, "run_times": ["melt and quench of 2 cells with the learned potential PET-MAD, 64 runs (180 atoms): 3,320 to 6,117 s each on 4 vCPUs (AMD EPYC, Intel Xeon).", "r²SCAN relaxation, 128 runs (180 atoms): 128 to 906 s each on 16 vCPUs (AMD EPYC, Intel Xeon).", "HSE06 single point, 4 runs (180 atoms): 454 to 671 s each on 16 vCPUs (AMD EPYC)."]}